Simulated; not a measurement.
{"formula": "TiNi12", "space_group": "I4/mmm", "property": "magnetic moments under pressure", "method": {"name": "r²SCAN, from cells of slightly less and more volume with the shape and atoms relaxed, at 0 K", "program": "dft", "known_error": "In our tests of r²SCAN on three strongly magnetic metals, the net moment's fall with pressure was within 12% of the measured one in two of them, but three times too small in YFe₂, and in 29 crystals whose d ln m/d ln V was 1 or more, another meta-GGA found no magnetic order in half, and typically differed by a factor of two in the rest."}, "notes": ["The remaining notes are on the crystal's structure and ground state.", "r²SCAN can give a metal moments that are too large, or that the real one lacks, and can choose the wrong order."], "structure": {"cell": {"a": 7.969, "c": 4.593}, "sites": [["Ti", "2a", 0, 0, 0], ["Ni", "8f", 0.25, 0.25, 0.25], ["Ni", "8i", 0.3504, 0, 0], ["Ni", "8j", 0.2869, 0.5, 0]], "relaxed_in": "r²SCAN", "starting_structure": "a guess, made by putting other elements into a known structure and scaling its cell"}, "values": {"log_moment_slope_with_log_volume": 1.57, "hydrostatic_bulk_modulus_GPa": 204}, "ground_state": {"method": "r²SCAN", "program": "dft", "energy_above_hull_meV_per_atom": 163, "magnetic_order": "ferrimagnetic"}, "notes_on_the_results": {"notes": ["With 2% less and more volume (steps of 0.02 in ln V), and the shape and atoms relaxed, in the same magnetic order, the pressure changes by +4.28 and −3.88 GPa, which is a bulk modulus of 204 GPa. Each 1% of volume changes a by 0.32% and c by 0.36%.", "The integral of the spin density's size, which is 0.66 μB per atom, changes by −3.08% when squeezed and by +3.20% when stretched, so d ln m/d ln V is 1.57. The net moment changes by −0.136 and +0.138 μB per formula unit."]}, "run_times": {"this_property": ["r²SCAN relaxation in a fixed cell, 5 runs (13 atoms, 768 k-points, spin-polarised): from 19 s (1 step) to 95 s (3 steps) on 16 vCPUs, summing to 4.3 min."]}}